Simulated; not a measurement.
{"formula": "CeHf7O16", "space_group": "P1", "property": "surface energy and band edges", "of": {"face": "(0 1 0)", "terminations": ["half a plane of O, with O at 0.10 Å and 2 O at 0.32 Å beneath it as cut", "half a plane of O, with 2 O at 1.02 Å beneath it as cut"]}, "method": {"name": "r²SCAN on a slab, with HSE06 for the band edges that are marked so", "program": "dft", "known_error": "We haven't tested such a face's values against measurement."}, "notes": ["The cut leaves half of one plane on each side, and a face that ends in a whole plane can have very different values.", "The cut breaks 15.3 Hf–O (2.06 to 2.35 Å) and 1.1 Ce–O (2.13 Å) bonds per nm², for the two new faces together.", "The slab's two sides differ, so its energy and stress are their means, and any pair of numbers is in the order of the terminations.", "The slab is bare and stoichiometric. A learned potential (PET-OMat) chose its cut and starting positions, from which r²SCAN relaxed it, with its middle held. A reconstruction may have been missed.", "The remaining notes are on the crystal's structure and ground state.", "The gap in r²SCAN is typically 20 to 30% too narrow, by our tests.", "With spin–orbit coupling a gap in r²SCAN is usually too narrow, so it needn't be nearer the real one than the gap without."], "caution": "Some of these results are doubtful; see the notes after them.", "structure": {"cell": {"a": 7.175, "b": 7.263, "c": 7.323, "alpha": 60.39, "beta": 60.82, "gamma": 89.68}, "sites": [["Ce", "1a", 0.0023, 0.0022, -0.0019], ["Hf", "1a", 0.0262, 0.5426, 0.9484], ["Hf", "1a", 0.0468, 0.026, 0.4463], ["Hf", "1a", 0.4942, 0.0048, 0.5104], ["Hf", "1a", 0.5095, 0.4938, 0.0093], ["Hf", "1a", 0.522, 0.0413, 0.9453], ["Hf", "1a", 0.5367, 0.5188, 0.4494], ["Hf", "1a", 0.9918, 0.5157, 0.5098], ["O", "1a", 0.0025, 0.3403, 0.8346], ["O", "1a", 0.1247, 0.8931, 0.7357], ["O", "1a", 0.1734, 0.8742, 0.2228], ["O", "1a", 0.1776, 0.3576, 0.1166], ["O", "1a", 0.3072, 0.4824, 0.3537], ["O", "1a", 0.3712, 0.6757, 0.6178], ["O", "1a", 0.4018, 0.1703, 0.697], ["O", "1a", 0.4065, 0.116, 0.2439], ["O", "1a", 0.4896, 0.8112, 0.8515], ["O", "1a", 0.6162, 0.3974, 0.7494], ["O", "1a", 0.6561, 0.8439, 0.1289], ["O", "1a", 0.6726, 0.3887, 0.2016], ["O", "1a", 0.8153, 0.0088, 0.3499], ["O", "1a", 0.8731, 0.1701, 0.6353], ["O", "1a", 0.8761, 0.6771, 0.7083], ["O", "1a", 0.8963, 0.6036, 0.2544]], "relaxed_in": "r²SCAN", "starting_structure": "an ordered model of a disordered alloy, made by putting other elements into a structure from the Materials Project or the Crystallography Open Database and relaxing it with the learned potential PET-OMat", "slab": {"atoms": 144, "thickness_A": 18.0, "surface_cell": {"a": 7.32, "b": 12.53, "gamma": 91.5}}}, "values": {"mean_surface_energy_J_per_m2": 1.27, "ionisation_energy_eV": null, "electron_affinity_eV": null, "mean_tensile_surface_stress_averaged_over_directions_N_per_m": 3.6, "outer_atoms_move_out_from_slab_middle_A": [{"O": 0.01}, {"O": -0.58}]}, "ground_state": {"method": "r²SCAN", "program": "dft", "energy_above_hull_meV_per_atom": 44, "magnetic_order": "none"}, "notes_on_the_results": {"notes": ["Once relaxed, the slab seems to have an electric field inside, which tilts its levels from one face to the other. So its levels are unreliable, and aren't given as values.", "Relaxing forms new Hf–O bonds of 2.11 Å in place of severed ones.", "It moves O atoms by up to 1.9 Å, so the values are of a face that has rearranged, and may no longer end as it was cut.", "The values leave out spin–orbit coupling, which takes the crystal's gap from 2.15 to 2.04 eV, and can move both band edges.", "Another cut of this face, which the learned potential puts about as low or lower, wasn't calculated to the end or failed a check.", "The remaining notes are on the crystal's structure and ground state.", "The ground state's band edges weren't searched for again with spin–orbit coupling, so its gap with that may be too wide."]}, "run_times": {"this_property": ["The learned potential PET-OMat, first guess at the structure, which DFT may not use (24 atoms): 14 s on 4 vCPUs (AMD EPYC).", "The learned potential PET-OMat, screening and relaxations of candidate slabs, 4 runs (at most 128 atoms): from 2.9 min (1 face) to 6.3 min (13 faces) on 16 vCPUs (AMD EPYC), summing to 16 min.", "r²SCAN single point, 29 runs: from 44 s (48 atoms, 24 k-points) to 74 min (144 atoms, 6 k-points, cell with vacuum) on 16 vCPUs, summing to 11 h.", "r²SCAN single point, 4 runs (24 atoms): from 42 s (36 k-points) to 70 s (45 k-points) on 4 vCPUs (AMD EPYC), summing to 4.0 min.", "r²SCAN single point, 8 runs (144 atoms, cell with vacuum): from 74 min (6 k-points) to 2.4 h (40 k-points) on 32 vCPUs, summing to 15 h.", "r²SCAN single point, with its SCF unconverged, 2 runs (144 atoms, 6 k-points, cell with vacuum): 46 to 58 min each on 16 vCPUs (AMD EPYC).", "r²SCAN relaxation in a fixed cell, 4 runs (6 k-points, cell with vacuum): from 28 min (96 atoms, 8 steps) to 2.3 h (144 atoms, 9 steps) on 16 vCPUs (AMD EPYC), summing to 4.9 h.", "r²SCAN single point with band energies, 2 runs (144 atoms, bands at 17 k-points, cell with vacuum): 43 min (6 k-points) and 1.7 h (12 k-points) on 16 vCPUs (AMD EPYC).", "r²SCAN single point with band energies, 2 runs (24 atoms, bands at 1 k-point): 43 s (3×3×3 k-mesh) and 64 s (36 k-points) on 4 vCPUs (AMD EPYC).", "HSE06 single point with band energies (24 atoms, 36 k-points, bands at 1 k-point): 4.9 min on 16 vCPUs (Intel Xeon).", "HSE06 single point (96 atoms, 2 k-points, cell with vacuum): 80 min on 16 vCPUs (AMD EPYC).", "HSE06 single point (96 atoms, 6 k-points, cell with vacuum): 3.6 h on 32 vCPUs (AMD EPYC).", "Together these used 944 vCPU-hours.", "These runs were for 9 cuts of its faces together."]}}